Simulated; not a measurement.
{"formula": "Mn2GaS4", "space_group": "Fd-3m", "property": "plasma frequency and Fermi velocity", "method": {"name": "r²SCAN", "program": "The DFT code and BoltzTraP2 26.3.1", "known_error": "In our tests on 28 metals, its plasma frequencies missed the measured ones by 13% in the median and were mostly too high, most of all in the magnets Fe and FeSn, at 1.7 and 2.6 times the measured."}, "notes": ["BoltzTraP2 interpolated the bands from 35 irreducible k-points. The sums over the Fermi surface are at 300 K, without spin–orbit coupling. The plasma frequency is Drude's, unscreened. All electrons are taken to have one mean free path λ, which isn't calculated. Correlations that make electrons heavier are left out.", "These are the figures of the magnetic order that is given, and can change much with that order.", "The remaining notes are on the crystal's structure and ground state.", "Without a U, r²SCAN can turn an insulating sulfide or selenide with moments into a metal, as r²SCAN did GaV₄S₈ in our tests, though most such metals had no gap in HSE06 either.", "r²SCAN can give a metal moments that are too large, or that the real one lacks, and can choose the wrong order."], "values": {"plasma_frequency_eV": 1.95, "rms_fermi_velocity_1e5_m_per_s": 2.93, "resistivity_times_mean_free_path_1e-16_ohm_m2": 39.8, "spin_polarisation_of_current_percent": 78}, "structure": {"origin_choice": 2, "cell": {"a": 10.213}, "sites": [["Mn", "16c", 0, 0, 0], ["Ga", "8b", 0.375, 0.375, 0.375], ["S", "32e", 0.2446, 0.2446, 0.2446]], "relaxed_in": "r²SCAN", "starting_structure": "a calculated one from the Alexandria database"}, "ground_state": {"method": "r²SCAN", "program": "dft", "energy_above_hull_meV_per_atom": 35, "magnetic_order": "ferromagnetic"}, "notes_on_the_results": {"notes": ["The mean plasma frequency is 1.84 eV for the majority spin and 0.65 eV for the minority spin, which add in squares. In these sums the two spins have 0.31 and 0.01 states per eV and atom, with root-mean-square velocities of 2.81 and 5.22 × 10⁵ m/s. With one relaxation time, the current's spin polarisation is 78%, in favour of the majority spin."]}, "run_times": {"this_property": ["r²SCAN single point with band energies, 3 runs (14 atoms, 8×8×8 k-mesh, spin-polarised): from 9 s (bands at 20 k-points) to 39 s (bands at 320 k-points) on 16 vCPUs (AMD EPYC), summing to 62 s.", "BoltzTraP2, band interpolation and Boltzmann transport, 2 runs (14 atoms, 9 bands): 3 s (20 irreducible k-points) and 4 s (35 irreducible k-points) on 4 vCPUs (AMD EPYC).", "Together these used 17 vCPU-minutes."]}}